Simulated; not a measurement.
{"formula": "NbIrS4", "space_group": "Pmn2_1", "property": "spin–orbit splittings at the band edges", "method": {"name": "r²SCAN with spin–orbit coupling", "program": "dft", "known_error": "In our tests on 11 semiconductors with no atom heavier than tellurium, r²SCAN's split-off energies were typically 5% under the measured ones (in Carrier and Wei, arXiv:cond-mat/0403409), while its gaps are usually too narrow, and its spin splittings have had only one test against measurement (Sakano et al., arXiv:1205.3005)."}, "notes": ["The bands, and so the gap, were made self-consistent with spin–orbit coupling, with no atom moved.", "Coordinates of k are in the reciprocal axes of the conventional cell."], "caution": "Some of these results are doubtful; see the notes after them.", "structure": {"cell": {"a": 3.474, "b": 11.287, "c": 11.796}, "sites": [["Ir", "2a", 0, 0.0348, 0], ["Ir", "2a", 0, 0.2421, 0.496], ["Nb", "2a", 0, 0.5507, 1.0029], ["Nb", "2a", 0, 0.7575, 0.4954], ["S", "2a", 0, 0.0583, 0.3949], ["S", "2a", 0, 0.1867, 0.8596], ["S", "2a", 0, 0.3487, 0.1102], ["S", "2a", 0, 0.3921, 0.6385], ["S", "2a", 0, 0.5555, 0.3895], ["S", "2a", 0, 0.7003, 0.8656], ["S", "2a", 0, 0.8513, 0.1004], ["S", "2a", 0, 0.9093, 0.6308]], "relaxed_in": "r²SCAN+rVV10", "starting_structure": "a guess, made by putting other elements into another crystal's structure, and relaxing or resizing it with learned potentials"}, "values": {"r²SCAN_gap_without_the_coupling_eV": 0.38, "r²SCAN_gap_with_the_coupling_eV": 0.37, "valence_top_at": "near k = (0.03, 0.49, 0.28)", "conduction_bottom_at": "Γ", "valence_spin_splitting_meV": 0, "conduction_spin_splitting_meV": 0, "conduction_spin_splitting_coefficient_α_eV_Å": 0.06}, "ground_state": {"method": "r²SCAN+rVV10", "program": "dft", "energy_above_hull_meV_per_atom": 0, "magnetic_order": "none"}, "notes_on_the_results": {"notes": ["r²SCAN's gap with the coupling, 0.37 eV, is well under HSE06's with spin–orbit coupling, 0.85, which can make the spin splittings many times too large.", "Without the coupling, neither edge is a threefold level that lies clear of the other bands, so no split-off energy is given.", "Spins at the valence edge: the band's two branches lie within 1 meV of each other. The edge lies 0.134 Å⁻¹ from the zone-boundary point k = (0, 0.5, 0.5), where time reversal makes them meet, and 22 meV higher than the band there. That is more than the splitting, so the edge has been moved by something else, and no linear coefficient describes it.", "Spins at the conduction edge: the band's two branches lie within 1 meV of each other. Near Γ they part by 2αk, with a linear coefficient α of 0.06 eV Å across [0 0 1] and next to nothing along it. The spins turn the opposite way to k as k goes round the point, in Dresselhaus's pattern. Their component along any one axis makes up at most 68% of their squared length, with each direction of k weighted by its splitting squared. But the spin–orbit field that splits the branches keeps less to one axis than the spins do, since they follow it more fully along some axes than along others. The field's share, which is the largest α² over the sum of α² along α's three principal axes, is 53%, and counts as the overall share. Rashba's pattern makes up 4% of the spins' squared length, with the same weights.", "The remaining notes are on the crystal's structure and ground state.", "Learned potentials relaxed some other structures of this formula and put them higher, and DFT didn't calculate them, so one may still be lower.", "In r²SCAN+rVV10, a gap as narrow as this crystal's is often half the real one, or less."]}, "run_times": {"this_property": ["r²SCAN single point (24 atoms, 24 k-points): 26 s on 4 vCPUs (AMD EPYC).", "r²SCAN single point (24 atoms, 96 k-points): 27 s on 16 vCPUs (AMD EPYC).", "r²SCAN single point with band energies, 2 runs (24 atoms, 48 k-points): 17 s (bands at 12 k-points) and 56 s (bands at 88 k-points) on 16 vCPUs (AMD EPYC).", "r²SCAN+SOC single point with band energies (24 atoms, 32 k-points, with a search for the band edges over many further k-points): 2.1 min on 16 vCPUs (AMD EPYC).", "Together these used 62 vCPU-minutes."]}}